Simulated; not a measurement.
{"formula": "Hf2CuAg3", "space_group": "P4mm", "property": "magnetic ground state among collinear orders", "method": {"name": "r²SCAN", "program": "dft", "known_error": "On metals with no moment on V to Ni or in an f shell in our tests, it told rightly whether a magnet has a net moment or is an antiferromagnet in 4 of 7, gave moments to 7 of 18 that have no magnetic order, and made weak magnets' moments several times too large. Its competing phases and elements may have used any of our builds. Put on one zero, their energies agreed within 0.13 meV per atom in nine of ten, but about one magnetic run in fifty ended in another state."}, "notes": ["The moments are spins alone, and a site's is that within a sphere whose radius is about 0.4 of its atom's shortest bond.", "A label such as Hf1 counts that element's sites, in the structure's order.", "The values with spin–orbit coupling rest on a further run, with no atom moved and the spins started along c. All the others leave it out."], "caution": "Some of these results are doubtful; see the notes after them.", "values": {"magnetic_order": "ferromagnetic", "kind_of_order_is_decided_in_this_method": false, "net_moment_μB_per_formula_unit": 0.69, "magnetisation_T": 0.076, "site_moments_μB": {"Hf1": 0.22, "Hf2": 0.13}, "spin_polarisation_at_fermi_level_percent": -5, "with_spin_orbit": {"sizes_of_spin_moments_μB": {"Hf": 0.2}, "net_spin_moment_μB_per_formula_unit": 0.79}, "without_it_on_the_same_k_points": {"sizes_of_spin_moments_μB": {"Hf": 0.2}, "net_spin_moment_μB_per_formula_unit": 0.8}, "list_of_orders": [{"order": "spins opposed in all of the Hf1–Hf2 pairs at 4.95 Å and all at 5.19 Å", "energy_meV_per_magnetic_atom": -1.2}, {"order": "parallel spins", "energy_meV_per_magnetic_atom": 0}, {"order": "spins opposed in none of the Hf1–Hf2 pairs at 4.95 Å and all at 5.19 Å", "energy_meV_per_magnetic_atom": 1.4}, {"order": "spins opposed in all of the Hf1–Hf2 pairs at 4.95 Å and none at 5.19 Å", "energy_meV_per_magnetic_atom": 2.9}]}, "structure": {"cell": {"a": 3.439, "c": 8.904}, "sites": [["Hf", "1a", 0, 0, 0], ["Hf", "1b", 0.5, 0.5, 0.4845], ["Cu", "1a", 0, 0, 0.3263], ["Ag", "1a", 0, 0, 0.6613], ["Ag", "1b", 0.5, 0.5, 0.1758], ["Ag", "1b", 0.5, 0.5, 0.8225]], "relaxed_in": "r²SCAN", "starting_structure": "a calculated one from the Open Quantum Materials Database"}, "ground_state": {"method": "r²SCAN", "program": "dft", "energy_above_hull_meV_per_atom": 105}, "notes_on_the_results": {"notes": ["By their coarse meshes of k-points, the list's energies can be several meV off.", "The polarisation is averaged over about 0.1 eV, and is negative since it favours the minority spin.", "The magnetic order is undecided, since the lowest states are too close to rank with confidence. One of them has opposed spins and no net moment, and the values are for another. DFT often gives a metal weak moments that the real one lacks, so this one's may not be real.", "This is the lowest state found from eight collinear starts. The list's distances and energies, per Hf, are from rougher runs with fewer k-points, on the structure relaxed from parallel spins. With the full k-points, and relaxed only where that promised a gain, the best other state (spins opposed in none of the pairs at 4.95 Å and all at 5.19 Å) lies 0.3 meV per Hf higher. The list leaves out the state without moments, which lies at +14.8."]}}